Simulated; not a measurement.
{"formula": "Cs5AsP4S12", "space_group": "P4_2/m", "property": "effective masses", "method": {"name": "r²SCAN+rVV10 without spin–orbit coupling or phonons, as the bare bands' conductivity masses, averaged over each edge's carriers at 300 K", "program": "The DFT code and BoltzTraP2 26.3.1"}, "notes": ["A carrier's mass is the harmonic mean over directions.", "The distance to the next band is the least at one k-point, among the states within 0.1 eV of the edge.", "A density-of-states mass gives the effective density of states at 300 K, and can lie under the conductivity mass where a band isn't parabolic.", "Coordinates of k are in the reciprocal axes of the conventional cell.", "The remaining notes are on the crystal's structure and ground state.", "The gap in r²SCAN+rVV10 is typically 20 to 30% too narrow, by our tests."], "caution": "Some of these results are doubtful; see the notes after them.", "values": {"electron_mass_mₑ": 4.4, "electron_masses_by_direction_mₑ": {"in the ab plane": 12, "along c": 1.9}, "electron_density_of_states_mass_mₑ": 3.4, "effective_density_of_conduction_states_at_300_K_per_cm3": 1.6e+20, "conduction_bottom_at": "M", "distance_to_the_next_conduction_band_eV": 0.0, "hole_mass_mₑ": 2.4, "hole_masses_by_direction_mₑ": {"in the ab plane": 1.8, "along c": 5.6}, "hole_density_of_states_mass_mₑ": 3.2, "effective_density_of_valence_states_at_300_K_per_cm3": 1.4e+20, "valence_top_at": "near k = (0, 0, 0.27)", "distance_to_the_next_valence_band_eV": 0.0}, "structure": {"cell": {"a": 13.376, "c": 7.29}, "sites": [["Cs", "2a", 0, 0, 0], ["Cs", "4j", 0.3188, 0.3344, 0], ["Cs", "4j", 0.3255, 0.9623, 0], ["As", "2c", 0, 0.5, 0], ["P", "4j", 0.1113, 0.7444, 0], ["P", "4j", 0.2032, 0.6033, 0], ["S", "4j", 0.0324, 0.3105, 0], ["S", "4j", 0.3483, 0.6279, 0], ["S", "8k", 0.1447, 0.8169, 0.233], ["S", "8k", 0.1488, 0.5273, 0.225]], "relaxed_in": "r²SCAN+rVV10", "starting_structure": "a measured one from the Crystallography Open Database"}, "ground_state": {"method": "r²SCAN+rVV10", "program": "dft", "energy_above_hull_meV_per_atom": 0, "magnetic_order": "none"}, "notes_on_the_results": {"on_the_method": {"known_error": "We have no test on bands as narrow as its electrons', whose masses depend strongly on the functional, and whose real carriers often hop as small polarons, while in our tests the holes' masses of nine semiconductors were 13% off HSE06's."}}, "run_times": {"this_property": ["r²SCAN+rVV10 single point with band energies, 7 runs (44 atoms, 8 k-points): from 10 s (bands at 1 k-point) to 2.8 min (bands at 320 k-points) on 16 vCPUs (AMD EPYC), summing to 8.4 min.", "BoltzTraP2, band interpolation and Boltzmann transport (44 atoms, 13 bands, 218 irreducible k-points): 10 s on 4 vCPUs (AMD EPYC).", "Together these used 2.3 vCPU-hours."]}}